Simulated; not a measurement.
{"material": "amorphous Ca₂Sc₂O₅ on GaN", "family": "amorphous insulators on GaN and silicon carbide", "design": {"channel": "GaN", "host": "Ca", "guest": "Sc", "share": 0.5, "nitrogen": 0}, "what": "one cell of amorphous Ca₂Sc₂O₅", "formula": "Ca24Sc24O60", "method": "Quenched from the melt with the learned potential PET-MAD, which also gave the vibrations, and relaxed with its cell in r²SCAN (our DFT code). The gap with vibrations is from one snapshot, so its difference from the gap at rest is noisy. A gap is at Γ. It passes over one filled level for every 20 anions, and up to as many empty ones that are spread over fewer than ten atoms. Our DFT code is version 0.2.0, and VASP is version 6.6.1, in our patched build r10. PET-MAD gives forces in two ways, as the gradient of its energy and by a quicker direct prediction, which needn't agree with it. This cell was quenched with the gradient, and the glasses in the method's own check against measurements with the direct forces. The optical permittivity is from r²SCAN in VASP.", "check_against_measurements": {"summary": "Barriers for holes were compared with 18 photoemission values from three groups, mostly of simple oxides on GaN. A change of insulator within one group's values was 0.63 eV off, against 1.03 eV for predicting no change, but among the metal oxides alone it was hardly better than predicting no change. Barriers for electrons failed the same check (1.6 eV off, no better than no change), and oxynitrides, the interface's own dipole and the other properties are unchecked.", "properties": {"barrier for holes": {"bar": "missed, with an error in a change of 0.63 eV, where 0.5 was allowed and predicting no change gives 1.03", "least_change_taken_as_resolved": "0.65 eV"}}, "failed": {"barrier for electrons": "an error in a change of 1.63 eV, against a bar of 0.50 and 1.60 for predicting no change"}}, "known_limit": "Against 12 measured cases on GaN and SiC, ten of this method's conduction edges were within about 0.8 eV, as often high as low. MgO's was about 3 eV too low, and that of an oxide of Al and Ti 1.5 eV too high. So a change in the barrier for electrons between insulators was no better than predicting none.", "caveats": ["By our own rule, a cell is partly crystallised if its cations' strongest Bragg peak is over half a perfect crystal's. Glassy ones have 0.15 to 0.4 of it, and some lie between.", "The hybrid's gaps of these glasses can miss those of real films by about 2 eV either way. Silica's is 9.9 eV against a measured 8.9 (Afanas'ev and Stesmans, 2000), and MgO's barriers on GaN are 2.3 eV for holes and 0.1 for electrons, against a measured 1.2 and 2.8 (Supardan and colleagues, 2019)."], "quench_ps": 13.8, "partly_crystallised": false, "density_g_cm3": 3.186, "optical_permittivity_zz": 3.591, "gap_ev": {"r2scan": 4.136, "hse06": 5.089, "dielectric_dependent_pbe0": 6.073, "dielectric_dependent_pbe0_with_vibrations": 5.818}, "cations": {"Ca": {"anions_around": 5.5, "median_bond_angstrom": 2.363}, "Sc": {"anions_around": 5.292, "median_bond_angstrom": 2.082}}, "largest_force_left_ev_angstrom": 0.03, "structure_from_learned_potential": {"lattice_angstrom": [[11.634, 0.0, 0.0], [0.0, 11.634, 0.0], [0.0, 0.0, 11.634]], "sites_fractional": [["O", 0.0573, 0.4689, 0.8162], ["O", 0.4141, 0.5146, 0.0481], ["O", 0.844, 0.4684, 0.0403], ["Sc", 0.8748, 0.7898, 0.151], ["O", 0.5905, 0.7665, 0.3838], ["O", 0.8877, 0.6697, 0.2814], ["Sc", 0.0518, 0.0034, 0.116], ["Sc", 0.6847, 0.5939, 0.7235], ["Ca", 0.7382, 0.029, 0.1315], ["O", 0.1992, 0.3247, 0.0158], ["Ca", 0.4074, 0.6575, 0.9169], ["O", 0.6311, 0.57, 0.2393], ["O", 0.5874, 0.9968, 0.0266], ["Sc", 0.8377, 0.6086, 0.9346], ["Sc", 0.4174, 0.9126, 0.6558], ["O", 0.7465, 0.8658, 0.241], ["Ca", 0.4161, 0.9326, 0.1016], ["Sc", 0.2054, 0.906, 0.2844], ["O", 0.9635, 0.7944, 0.5276], ["O", 0.5959, 0.6275, 0.8644], ["Ca", 0.8283, 0.1469, 0.4904], ["Ca", 0.452, 0.3127, 0.627], ["Ca", 0.1473, 0.7461, 0.0659], ["Sc", 0.9245, 0.9297, 0.6259], ["O", 0.7487, 0.7002, 0.0617], ["O", 0.6901, 0.1363, 0.3263], ["Ca", 0.2111, 0.9476, 0.8798], ["O", 0.3205, 0.1153, 0.9648], ["O", 0.0413, 0.8539, 0.761], ["O", 0.8951, 0.9312, 0.0374], ["Ca", 0.7957, 0.7557, 0.4344], ["O", 0.9475, 0.4121, 0.5895], ["O", 0.2132, 0.9204, 0.1009], ["O", 0.7685, 0.2581, 0.638], ["Sc", 0.9202, 0.1259, 0.8933], ["O", 0.145, 0.0825, 0.2374], ["Ca", 0.6311, 0.8185, 0.9276], ["O", 0.6119, 0.4423, 0.6601], ["O", 0.0348, 0.2141, 0.7899], ["Ca", 0.4946, 0.0953, 0.892], ["O", 0.8561, 0.1788, 0.076], ["O", 0.769, 0.9621, 0.5443], ["O", 0.2118, 0.9956, 0.438], ["Sc", 0.6712, 0.3205, 0.7766], ["Ca", 0.6744, 0.0414, 0.6966], ["Ca", 0.5658, 0.5494, 0.4201], ["Ca", 0.3774, 0.3815, 0.9255], ["O", 0.8212, 0.2668, 0.8639], ["O", 0.4274, 0.1648, 0.2805], ["O", 0.9699, 0.3667, 0.2432], ["Sc", 0.2099, 0.4509, 0.714], ["O", 0.4884, 0.9735, 0.5093], ["Ca", 0.6433, 0.9598, 0.3944], ["Sc", 0.5733, 0.2584, 0.2983], ["O", 0.4, 0.6208, 0.3678], ["O", 0.1358, 0.5962, 0.178], ["Sc", 0.6226, 0.7351, 0.2051], ["Sc", 0.7742, 0.4096, 0.5564], ["O", 0.2992, 0.4276, 0.5596], ["O", 0.5357, 0.9272, 0.7796], ["Sc", 0.848, 0.2416, 0.2486], ["Sc", 0.0604, 0.675, 0.312], ["Ca", 0.2738, 0.21, 0.1578], ["Ca", 0.0602, 0.437, 0.0882], ["O", 0.0748, 0.074, 0.9617], ["O", 0.3468, 0.1865, 0.5205], ["O", 0.5075, 0.3578, 0.4201], ["O", 0.9255, 0.1134, 0.3238], ["O", 0.6944, 0.3271, 0.1843], ["Sc", 0.941, 0.3618, 0.7599], ["O", 0.8062, 0.4931, 0.7854], ["Ca", 0.8084, 0.4979, 0.2379], ["Sc", 0.9145, 0.8508, 0.8738], ["O", 0.2664, 0.3683, 0.2683], ["O", 0.5076, 0.7607, 0.0823], ["Sc", 0.4184, 0.7842, 0.409], ["O", 0.2699, 0.9831, 0.6982], ["O", 0.7534, 0.5931, 0.5448], ["O", 0.7984, 0.7395, 0.8116], ["Sc", 0.1838, 0.2107, 0.8975], ["Sc", 0.3146, 0.326, 0.4202], ["O", 0.0646, 0.547, 0.4258], ["O", 0.6063, 0.3486, 0.9415], ["Ca", 0.1652, 0.8424, 0.5762], ["O", 0.978, 0.705, 0.9707], ["Sc", 0.078, 0.1078, 0.3972], ["O", 0.15, 0.6227, 0.6478], ["O", 0.3081, 0.5254, 0.8193], ["O", 0.1995, 0.7616, 0.379], ["O", 0.2568, 0.7695, 0.9135], ["O", 0.56, 0.1964, 0.7447], ["Ca", 0.3237, 0.5368, 0.2093], ["Ca", 0.5973, 0.5253, 0.0467], ["Sc", 0.0111, 0.387, 0.4162], ["Ca", 0.1284, 0.6622, 0.825], ["O", 0.1252, 0.2626, 0.4536], ["Ca", 0.9698, 0.609, 0.5962], ["O", 0.8208, 0.3474, 0.4043], ["Sc", 0.3758, 0.0603, 0.4124], ["O", 0.0383, 0.842, 0.213], ["O", 0.2732, 0.2861, 0.7652], ["O", 0.3592, 0.7748, 0.5711], ["Sc", 0.7594, 0.3181, 0.0199], ["Ca", 0.1855, 0.1526, 0.6302], ["O", 0.3817, 0.9131, 0.2931], ["Ca", 0.2539, 0.6016, 0.4948], ["O", 0.0075, 0.0587, 0.5565], ["O", 0.8488, 0.0001, 0.7928]]}, "structure_after_r2scan": {"lattice_angstrom": [[11.583, -0.128, 0.041], [-0.128, 11.681, -0.197], [0.041, -0.197, 11.566]], "sites_fractional": [["O", 0.0121, 0.4808, 0.8568], ["O", 0.424, 0.5263, 0.039], ["O", 0.8265, 0.4642, 0.0403], ["Sc", 0.8771, 0.7827, 0.1413], ["O", 0.5893, 0.7643, 0.3863], ["O", 0.8891, 0.6666, 0.2731], ["Sc", 0.0568, 0.9985, 0.1163], ["Sc", 0.6899, 0.5942, 0.7222], ["Ca", 0.747, 0.0257, 0.1425], ["O", 0.1986, 0.3266, 0.0164], ["Ca", 0.4075, 0.6627, 0.9106], ["O", 0.6276, 0.571, 0.2307], ["O", 0.5959, 0.0128, 0.0307], ["Sc", 0.8769, 0.5747, 0.914], ["Sc", 0.4175, 0.9188, 0.6604], ["O", 0.7509, 0.8628, 0.2455], ["Ca", 0.4239, 0.9516, 0.1137], ["Sc", 0.2033, 0.9057, 0.2871], ["O", 0.961, 0.7979, 0.5289], ["O", 0.5907, 0.6483, 0.8468], ["Ca", 0.8279, 0.146, 0.49], ["Ca", 0.4561, 0.3123, 0.6195], ["Ca", 0.1603, 0.7455, 0.0679], ["Sc", 0.9222, 0.9336, 0.6289], ["O", 0.7434, 0.7084, 0.0546], ["O", 0.689, 0.1312, 0.3339], ["Ca", 0.2167, 0.9501, 0.8825], ["O", 0.323, 0.1248, 0.9624], ["O", 0.0461, 0.8545, 0.7611], ["O", 0.8982, 0.9308, 0.0373], ["Ca", 0.7973, 0.7544, 0.4277], ["O", 0.9477, 0.4169, 0.5981], ["O", 0.2188, 0.9254, 0.0997], ["O", 0.778, 0.2617, 0.6433], ["Sc", 0.916, 0.1168, 0.9054], ["O", 0.1482, 0.0826, 0.2403], ["Ca", 0.6278, 0.8323, 0.9334], ["O", 0.6104, 0.4383, 0.6553], ["O", 0.0268, 0.2166, 0.8005], ["Ca", 0.502, 0.1118, 0.8994], ["O", 0.8581, 0.1788, 0.0755], ["O", 0.7685, 0.966, 0.5495], ["O", 0.2094, 0.0015, 0.4402], ["Sc", 0.6651, 0.3221, 0.7766], ["Ca", 0.6794, 0.0464, 0.7069], ["Ca", 0.5616, 0.5491, 0.4143], ["Ca", 0.3726, 0.3864, 0.9261], ["O", 0.8043, 0.2451, 0.8643], ["O", 0.4327, 0.1433, 0.2637], ["O", 0.9705, 0.3715, 0.2427], ["Sc", 0.2091, 0.4468, 0.7062], ["O", 0.4832, 0.9716, 0.5088], ["Ca", 0.6434, 0.9558, 0.4001], ["Sc", 0.5728, 0.247, 0.2963], ["O", 0.3945, 0.6192, 0.3717], ["O", 0.1433, 0.5943, 0.1757], ["Sc", 0.6231, 0.7371, 0.2008], ["Sc", 0.7728, 0.41, 0.5584], ["O", 0.3069, 0.4366, 0.5615], ["O", 0.5355, 0.9369, 0.7854], ["Sc", 0.8523, 0.2441, 0.2485], ["Sc", 0.0612, 0.673, 0.3085], ["Ca", 0.2753, 0.2062, 0.1524], ["Ca", 0.0589, 0.4374, 0.0823], ["O", 0.0777, 0.0745, 0.9641], ["O", 0.3454, 0.1913, 0.5109], ["O", 0.5075, 0.3531, 0.4164], ["O", 0.9264, 0.1152, 0.3211], ["O", 0.6958, 0.316, 0.1897], ["Sc", 0.9239, 0.3471, 0.7604], ["O", 0.7868, 0.4707, 0.7903], ["Ca", 0.8026, 0.4956, 0.2372], ["Sc", 0.9189, 0.8359, 0.8714], ["O", 0.2867, 0.3653, 0.2617], ["O", 0.5077, 0.7775, 0.0827], ["Sc", 0.4164, 0.7842, 0.4134], ["O", 0.27, 0.9911, 0.6988], ["O", 0.755, 0.5903, 0.5422], ["O", 0.8352, 0.6996, 0.7883], ["Sc", 0.1816, 0.2101, 0.8969], ["Sc", 0.3133, 0.3318, 0.4196], ["O", 0.0602, 0.5525, 0.4263], ["O", 0.5953, 0.3429, 0.9422], ["Ca", 0.1628, 0.8579, 0.5734], ["O", 0.9855, 0.7099, 0.9782], ["Sc", 0.0778, 0.1132, 0.397], ["O", 0.1388, 0.5972, 0.6547], ["O", 0.2903, 0.5267, 0.8269], ["O", 0.1958, 0.7654, 0.3845], ["O", 0.2608, 0.7745, 0.9084], ["O", 0.5555, 0.1954, 0.7355], ["Ca", 0.3324, 0.5362, 0.2039], ["Ca", 0.612, 0.539, 0.026], ["Sc", 0.0082, 0.3924, 0.4198], ["Ca", 0.1321, 0.6607, 0.8275], ["O", 0.1262, 0.2718, 0.4517], ["Ca", 0.9595, 0.6189, 0.604], ["O", 0.8234, 0.3453, 0.4069], ["Sc", 0.3775, 0.0586, 0.4084], ["O", 0.0439, 0.8395, 0.2119], ["O", 0.2653, 0.2873, 0.7606], ["O", 0.3518, 0.7783, 0.5772], ["Sc", 0.7476, 0.3089, 0.0214], ["Ca", 0.1896, 0.1507, 0.6267], ["O", 0.3789, 0.9061, 0.2967], ["Ca", 0.2474, 0.6076, 0.5001], ["O", 0.0076, 0.0619, 0.5577], ["O", 0.8456, 0.9839, 0.7988]]}, "run_times": ["r²SCAN and HSE06 on the channel's crystal in our DFT code (4 atoms): 11 s on 16 vCPUs (Intel Xeon).", "melt and quench of the insulator on the channel with PET-MAD, 10 runs (294 atoms): 735 to 2,307 s each on 16 vCPUs (AMD EPYC, Intel Xeon).", "r²SCAN relaxation of the stack in our DFT code, 10 runs (384 atoms): 409 to 1,208 s each on 16 vCPUs (AMD EPYC, Intel Xeon).", "melt, quench and vibrations of the glass with PET-MAD, on its energy's gradient, 6 runs (108 atoms): 1,648 to 3,803 s each on 4 vCPUs (AMD EPYC, Intel Xeon).", "r²SCAN relaxation of the glass in our DFT code, 6 runs (108 atoms): 116 to 347 s each on 16 vCPUs (AMD EPYC, Intel Xeon).", "levels of the glass in our DFT code, once with HSE06 and twice with dielectric-dependent PBE0, 6 runs (108 atoms): 269 to 684 s each on 16 vCPUs (AMD EPYC, Intel Xeon)."]}